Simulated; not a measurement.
{"formula": "ZrCl4", "space_group": "P2/c", "property": "infrared spectrum", "method": {"name": "r²SCAN+rVV10, from the harmonic vibrations at Γ and the Born charges, with the response to a field in r²SCAN", "program": "dft", "known_error": "In our tests of r²SCAN on 200 measured infrared and Raman lines of 41 crystals, half of the frequencies were within 1.6% and nine in ten within 7%, soft ones worst, but no intensity was compared with a measurement."}, "notes": ["By symmetry, the optical modes are 7Ag + 8Bg, seen in Raman spectra alone; and 6Au + 6Bu, seen in infrared spectra alone.", "Only a few kinds of bond are examined in naming a mode's motion, so it may also stretch others.", "The lines are at their harmonic, transverse frequencies. Stability away from Γ wasn't calculated. Intensities are areas, averaged over directions and for a mole of the formula as it's written. A relative one has the largest as 100, and is null where symmetry forbids the line. Brackets give the direction of the field that is absorbed. Only the main shares of the kinetic energy are given.", "The remaining notes are on the crystal's structure and ground state.", "The gap of a halide in r²SCAN+rVV10 is typically 25 to 35% too narrow, by our tests."], "caution": "Some of these results are doubtful; see the notes after them.", "values": {"infrared_active_lines": 12, "strongest_line_cm-1": 286, "its_intensity_km_per_mol": 284, "total_intensity_km_per_mol": 1077, "highest_polar_longitudinal_frequency_cm-1": 432, "lines": [{"frequency_cm-1": 47, "symmetry": "Bg", "relative_intensity": null, "raman_active": true, "kinetic_energy": "Cl 80%, Zr 20%"}, {"frequency_cm-1": 54, "symmetry": "Bu (⊥ b)", "relative_intensity": 2, "raman_active": false, "kinetic_energy": "Cl 98%"}, {"frequency_cm-1": 81, "symmetry": "Ag", "relative_intensity": null, "raman_active": true, "kinetic_energy": "Cl 99%"}, {"frequency_cm-1": 81, "symmetry": "Bg", "relative_intensity": null, "raman_active": true, "kinetic_energy": "Zr 55%, Cl 45%"}, {"frequency_cm-1": 87, "symmetry": "Au (∥ b)", "relative_intensity": 0, "raman_active": false, "kinetic_energy": "Cl 100%"}, {"frequency_cm-1": 95, "symmetry": "Bg", "relative_intensity": null, "raman_active": true, "kinetic_energy": "Cl 93%"}, {"frequency_cm-1": 96, "symmetry": "Bu (⊥ b)", "relative_intensity": 10, "raman_active": false, "kinetic_energy": "Cl 82%, Zr 18%"}, {"frequency_cm-1": 96, "symmetry": "Ag", "relative_intensity": null, "raman_active": true, "kinetic_energy": "Cl 75%, Zr 25%"}, {"frequency_cm-1": 107, "symmetry": "Bg", "relative_intensity": null, "raman_active": true, "kinetic_energy": "Cl 98%"}, {"frequency_cm-1": 121, "symmetry": "Bu (⊥ b)", "relative_intensity": 25, "raman_active": false, "kinetic_energy": "Cl 73%, Zr 27%"}, {"frequency_cm-1": 127, "symmetry": "Au (∥ b)", "relative_intensity": 5, "raman_active": false, "kinetic_energy": "Cl 85%, Zr 15%"}, {"frequency_cm-1": 132, "symmetry": "Ag", "relative_intensity": null, "raman_active": true, "kinetic_energy": "Cl 61%, Zr 39%"}, {"frequency_cm-1": 140, "symmetry": "Ag", "relative_intensity": null, "raman_active": true, "kinetic_energy": "Cl 96%"}, {"frequency_cm-1": 147, "symmetry": "Bg", "relative_intensity": null, "raman_active": true, "kinetic_energy": "Zr 57%, Cl 43%"}, {"frequency_cm-1": 155, "symmetry": "Au (∥ b)", "relative_intensity": 0, "raman_active": false, "kinetic_energy": "Cl 97%"}, {"frequency_cm-1": 191, "symmetry": "Bu (⊥ b)", "relative_intensity": 32, "raman_active": false, "kinetic_energy": "Cl 96%", "motion": "stretches Zr–Cl"}, {"frequency_cm-1": 206, "symmetry": "Bg", "relative_intensity": null, "raman_active": true, "kinetic_energy": "Cl 99%", "motion": "stretches Zr–Cl"}, {"frequency_cm-1": 221, "symmetry": "Ag", "relative_intensity": null, "raman_active": true, "kinetic_energy": "Cl 98%", "motion": "stretches Zr–Cl"}, {"frequency_cm-1": 225, "symmetry": "Au (∥ b)", "relative_intensity": 14, "raman_active": false, "kinetic_energy": "Cl 87%", "motion": "stretches Zr–Cl"}, {"frequency_cm-1": 284, "symmetry": "Ag", "relative_intensity": null, "raman_active": true, "kinetic_energy": "Cl 94%", "motion": "stretches Zr–Cl"}, {"frequency_cm-1": 286, "symmetry": "Bu (⊥ b)", "relative_intensity": 100, "raman_active": false, "kinetic_energy": "Cl 63%, Zr 37%", "motion": "stretches Zr–Cl"}, {"frequency_cm-1": 289, "symmetry": "Au (∥ b)", "relative_intensity": 42, "raman_active": false, "kinetic_energy": "Cl 88%", "motion": "stretches Zr–Cl"}, {"frequency_cm-1": 306, "symmetry": "Bg", "relative_intensity": null, "raman_active": true, "kinetic_energy": "Cl 74%, Zr 26%", "motion": "stretches Zr–Cl"}, {"frequency_cm-1": 383, "symmetry": "Au (∥ b)", "relative_intensity": 59, "raman_active": false, "kinetic_energy": "Cl 83%, Zr 17%", "motion": "stretches Zr–Cl"}, {"frequency_cm-1": 391, "symmetry": "Bg", "relative_intensity": null, "raman_active": true, "kinetic_energy": "Cl 68%, Zr 32%", "motion": "stretches Zr–Cl"}, {"frequency_cm-1": 395, "symmetry": "Bu (⊥ b)", "relative_intensity": 90, "raman_active": false, "kinetic_energy": "Cl 65%, Zr 35%", "motion": "stretches Zr–Cl"}, {"frequency_cm-1": 405, "symmetry": "Ag", "relative_intensity": null, "raman_active": true, "kinetic_energy": "Cl 76%, Zr 24%", "motion": "stretches Zr–Cl"}]}, "structure": {"cell": {"a": 6.307, "b": 7.341, "c": 6.214, "beta": 109.05}, "sites": [["Zr", "2e", 0, 0.1672, 0.25], ["Cl", "4g", 0.2306, 0.1093, 0.9973], ["Cl", "4g", 0.2572, 0.3684, 0.4852]], "relaxed_in": "r²SCAN+rVV10", "starting_structure": "a measured one from the Crystallography Open Database"}, "ground_state": {"method": "r²SCAN+rVV10", "program": "dft", "energy_above_hull_meV_per_atom": 0, "magnetic_order": "none"}, "notes_on_the_results": {"notes": ["The second strongest line, at 395 cm⁻¹, is 90% as strong as the strongest, so a small error could make them change places.", "The Born charges, as means over directions and each element's atoms, are 4.09 for Zr and −1.02 for Cl. A line's dipole needn't follow from the mean Born charges, since their principal values run from 3.34 to 4.91 for Zr and from −2.09 to −0.35 for Cl."]}, "run_times": {"this_property": ["r²SCAN+rVV10 finite-difference Γ-point phonons with their ground state (10 atoms, 45 k-points): 30 s on 16 vCPUs (AMD EPYC).", "r²SCAN DFPT permittivity and Born charges with their ground state (10 atoms, 45 k-points, further k-points of its own for the field's response): 8 s on 16 vCPUs (AMD EPYC).", "Together these used 10 vCPU-minutes."]}}